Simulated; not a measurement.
{"formula": "BaGe2S5", "space_group": "Fd-3m", "property": "relaxed structure and formation energy", "method": {"name": "r²SCAN+rVV10", "program": "dft", "known_error": "On compounds with a large volume per atom in our tests, it missed measured formation enthalpies by 0.06 eV per atom and volumes by 1.7% on average. Its competing phases and elements may have used any of our builds. Put on one zero, their energies agreed within 0.13 meV per atom in nine of ten, but about one magnetic run in fifty ended in another state."}, "notes": ["A learned potential took the relaxation's first steps, and DFT finished it. No distortion of lower symmetry was looked for, except any that an order of spins or orbitals brings, so the crystal may be unstable against one.", "The hull is built from a list of measured and predicted phases of these elements, in the same method. Most of those were relaxed by a learned potential and then loosely by DFT, which in a few left the potential's cell as it was.", "A label such as S1 counts that element's sites, in the structure's order.", "The formation energy is relative to bcc Ba, diamond Ge and orthorhombic S₈.", "Our list of phases has no other structure of this formula, so none was compared.", "The gap in r²SCAN+rVV10 is typically 20 to 30% too narrow, by our tests."], "values": {"formation_energy_eV_per_atom": -1.003, "energy_above_hull_meV_per_atom": 0, "cohesive_energy_eV_per_atom": 4.22, "band_gap_eV": 2.62, "gap_is_direct": true, "least_direct_gap_eV": 2.62, "density_g_per_cm3": 3.53, "volume_Å3_per_atom": 26.03, "magnetic_order": "none", "dimensions_of_bonding": 3, "is_polar": false, "nearest_neighbours_Å": {"Ge–S": 2.15, "Ba–S": 3.23}, "neighbours": {"Ba": "12 S (6 at 3.23 and 6 at 3.99 Å) [distorted BaS₁₂ icosahedron]", "Ge": "4 S (1 at 2.15 and 3 at 2.23 Å) [GeS₄ tetrahedron]", "S1": "1 Ge at 2.15 Å and 3 Ba at 3.23 Å", "S2": "2 Ge at 2.23 Å (105° apart) and 2 Ba at 3.99 Å"}, "shortest_distances_of_other_pairs_Å": {"Ge–Ge": 3.54}, "lowest_mixture_of_other_formulas": [{"formula": "BaGeS3", "space_group": "P2_1/c", "share_of_atoms": 0.625, "formation_energy_eV_per_atom": -1.35, "structure_is_from": "the Materials Project"}, {"formula": "GeS2", "space_group": "I-42d", "share_of_atoms": 0.375, "formation_energy_eV_per_atom": -0.399, "structure_is_from": "the Materials Project"}], "energy_above_that_mixture_meV_per_atom": -9}, "measured": ["Measured at an unlisted temperature: a = 14.899 Å (Ribes et al., Journal of Solid State Chemistry 8, 195, 1973; COD 1541167). The relaxed volume is 0.8% larger. In the measured cell, the relaxed fractional coordinates put every atom within 0.04 Å of its measured place.", "Measured: density 3.48 g/cm³ (cubic).", "Measured: density 3.55 g/cm³ (cubic, calculated from X-ray cell).", "Measured: volume 25.84 Å³/atom (diffraction)."], "structure": {"origin_choice": 2, "cell": {"a": 14.936}, "sites": [["Ba", "16c", 0, 0, 0], ["Ge", "32e", 0.2913, 0.2913, 0.2913], ["S", "32e", 0.2083, 0.2083, 0.2083], ["S", "48f", 0.4501, 0.125, 0.125]], "relaxed_in": "r²SCAN+rVV10", "before_relaxation": {"source": "a measured one from the Crystallography Open Database", "space_group": "Fd-3m", "origin_choice": 2, "cell": {"a": 14.899}, "sites": [["Ba", "16c", 0, 0, 0], ["Ge", "32e", 0.292, 0.292, 0.292], ["S", "32e", 0.2071, 0.2071, 0.2071], ["S", "48f", 0.4519, 0.125, 0.125]]}}, "notes_on_the_results": {"notes": ["Through its 12 S, Ba shares faces with 6 Ba, edges with 6 Ge, and corners with 6 Ge. Through its 4 S, Ge shares edges with 3 Ba, and corners with 3 Ba and 3 Ge (Ge–S–Ge 105°).", "The relaxed crystal is itself among the listed phases, one from the Materials Project, and the Materials Project or the COD lists a sample in its space group.", "No moments survive from a start with parallel spins.", "The band gap is direct, at L."]}, "run_times": {"relaxation_and_ground_state": ["The learned potential PET-MAD, first guess at the structure, which DFT may not use (32 atoms): 14 s on 4 vCPUs (Intel Xeon).", "r²SCAN+rVV10 single point, 2 runs (32 atoms): 9 s (4×4×4 k-mesh) and 12 s (16 k-points, spin-polarised) on 16 vCPUs (AMD EPYC).", "r²SCAN+rVV10 relaxation (32 atoms, 16 k-points, 6 steps): 12 s on 16 vCPUs (AMD EPYC).", "r²SCAN+rVV10 single point with band energies, 2 runs (32 atoms, 16 k-points): 7 s (bands at 4 k-points) and 10 s (bands at 8 k-points) on 16 vCPUs (AMD EPYC).", "Together these used 14 vCPU-minutes."]}}